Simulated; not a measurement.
{"formula": "ZnNiMnO4", "space_group": "P4_122", "property": "infrared spectrum", "method": {"name": "r²SCAN+U (U = 2.4 eV on Ni and 1.7 eV on Mn), from the harmonic vibrations at Γ and the Born charges, with those charges from Berry phases, and with the electronic permittivity in HSE06", "program": "dft", "known_error": "In our tests of r²SCAN on 200 measured infrared and Raman lines of 41 crystals, half of the frequencies were within 1.6% and nine in ten within 7%, soft ones worst, but no intensity was compared with a measurement; none of those tests was on a magnet."}, "notes": ["In our tests HSE06's electronic permittivity was 5% below the measured one in MnO, and 7 to 25% below PBEsol+U's in four oxides.", "By symmetry, the optical modes are 9A1 + 10B1 + 11B2, seen in Raman spectra alone; 11A2, seen in infrared spectra alone; and 20E, seen in both Raman and infrared spectra.", "Only a few kinds of bond are examined in naming a mode's motion, so it may also stretch others.", "The lines are at their harmonic, transverse frequencies. Stability away from Γ wasn't calculated. Intensities are areas, averaged over directions and for a mole of the formula as it's written. A relative one has the largest as 100, and is null where symmetry forbids the line. Brackets give the direction of the field that is absorbed. Only the main shares of the kinetic energy are given.", "The remaining notes are on the crystal's structure and ground state.", "In our tests on oxides, the gap in r²SCAN with a U missed measured ones by 0.5 eV on average, and was about as often too wide as too narrow.", "r²SCAN+U can choose the wrong magnetic order, or give one to a crystal that really has none."], "values": {"infrared_active_lines": 31, "strongest_line_cm-1": 543, "its_intensity_km_per_mol": 972, "total_intensity_km_per_mol": 4698, "highest_polar_longitudinal_frequency_cm-1": 707, "lines": [{"frequency_cm-1": 124, "symmetry": "B1", "relative_intensity": null, "raman_active": true, "kinetic_energy": "Zn 55%, Ni 21%"}, {"frequency_cm-1": 126, "symmetry": "A1", "relative_intensity": null, "raman_active": true, "kinetic_energy": "Zn 57%, Ni 20%"}, {"frequency_cm-1": 136, "symmetry": "B2", "relative_intensity": null, "raman_active": true, "kinetic_energy": "Zn 37%, Ni 28%, O 18%"}, {"frequency_cm-1": 138, "symmetry": "A2 (∥ c)", "relative_intensity": 0, "raman_active": false, "kinetic_energy": "Ni 32%, Zn 30%, O 19%"}, {"frequency_cm-1": 168, "symmetry": "E (⊥ c)", "relative_intensity": 1, "raman_active": true, "kinetic_energy": "Zn 55%, Ni 36%"}, {"frequency_cm-1": 170, "symmetry": "A2 (∥ c)", "relative_intensity": 3, "raman_active": false, "kinetic_energy": "Zn 52%, Ni 32%"}, {"frequency_cm-1": 170, "symmetry": "B2", "relative_intensity": null, "raman_active": true, "kinetic_energy": "Zn 54%, Ni 25%"}, {"frequency_cm-1": 173, "symmetry": "B1", "relative_intensity": null, "raman_active": true, "kinetic_energy": "Zn 91%"}, {"frequency_cm-1": 174, "symmetry": "E (⊥ c)", "relative_intensity": 2, "raman_active": true, "kinetic_energy": "Zn 61%, Ni 22%"}, {"frequency_cm-1": 175, "symmetry": "A2 (∥ c)", "relative_intensity": 0, "raman_active": false, "kinetic_energy": "Zn 66%, Mn 18%"}, {"frequency_cm-1": 176, "symmetry": "E (⊥ c)", "relative_intensity": 0, "raman_active": true, "kinetic_energy": "Zn 75%"}, {"frequency_cm-1": 178, "symmetry": "E (⊥ c)", "relative_intensity": 4, "raman_active": true, "kinetic_energy": "Zn 43%, Ni 33%"}, {"frequency_cm-1": 181, "symmetry": "B1", "relative_intensity": null, "raman_active": true, "kinetic_energy": "Ni 59%, Mn 21%"}, {"frequency_cm-1": 222, "symmetry": "E (⊥ c)", "relative_intensity": 0, "raman_active": true, "kinetic_energy": "Ni 70%, Mn 18%"}, {"frequency_cm-1": 228, "symmetry": "B2", "relative_intensity": null, "raman_active": true, "kinetic_energy": "Ni 75%"}, {"frequency_cm-1": 235, "symmetry": "A1", "relative_intensity": null, "raman_active": true, "kinetic_energy": "Ni 71%, Zn 25%"}, {"frequency_cm-1": 242, "symmetry": "A2 (∥ c)", "relative_intensity": 3, "raman_active": false, "kinetic_energy": "Ni 37%, O 31%, Mn 30%"}, {"frequency_cm-1": 251, "symmetry": "E (⊥ c)", "relative_intensity": 0, "raman_active": true, "kinetic_energy": "Mn 54%, O 28%"}, {"frequency_cm-1": 280, "symmetry": "B1", "relative_intensity": null, "raman_active": true, "kinetic_energy": "Mn 35%, Zn 34%, O 25%"}, {"frequency_cm-1": 299, "symmetry": "B2", "relative_intensity": null, "raman_active": true, "kinetic_energy": "Mn 57%, Ni 26%"}, {"frequency_cm-1": 310, "symmetry": "A1", "relative_intensity": null, "raman_active": true, "kinetic_energy": "Mn 61%, O 21%, Zn 15%"}, {"frequency_cm-1": 316, "symmetry": "A2 (∥ c)", "relative_intensity": 1, "raman_active": false, "kinetic_energy": "Ni 36%, O 35%, Mn 20%"}, {"frequency_cm-1": 321, "symmetry": "E (⊥ c)", "relative_intensity": 27, "raman_active": true, "kinetic_energy": "Ni 45%, Mn 26%, O 22%"}, {"frequency_cm-1": 335, "symmetry": "A2 (∥ c)", "relative_intensity": 7, "raman_active": false, "kinetic_energy": "O 67%, Ni 16%"}, {"frequency_cm-1": 345, "symmetry": "E (⊥ c)", "relative_intensity": 0, "raman_active": true, "kinetic_energy": "O 72%, Mn 15%"}, {"frequency_cm-1": 356, "symmetry": "E (⊥ c)", "relative_intensity": 7, "raman_active": true, "kinetic_energy": "O 42%, Mn 41%"}, {"frequency_cm-1": 365, "symmetry": "B2", "relative_intensity": null, "raman_active": true, "kinetic_energy": "O 85%"}, {"frequency_cm-1": 376, "symmetry": "A1", "relative_intensity": null, "raman_active": true, "kinetic_energy": "O 98%"}, {"frequency_cm-1": 394, "symmetry": "E (⊥ c)", "relative_intensity": 0, "raman_active": true, "kinetic_energy": "O 92%"}, {"frequency_cm-1": 394, "symmetry": "B1", "relative_intensity": null, "raman_active": true, "kinetic_energy": "O 88%"}, {"frequency_cm-1": 398, "symmetry": "B2", "relative_intensity": null, "raman_active": true, "kinetic_energy": "O 73%, Mn 16%"}, {"frequency_cm-1": 404, "symmetry": "B2", "relative_intensity": null, "raman_active": true, "kinetic_energy": "O 43%, Mn 31%, Ni 25%"}, {"frequency_cm-1": 418, "symmetry": "E (⊥ c)", "relative_intensity": 7, "raman_active": true, "kinetic_energy": "O 83%"}, {"frequency_cm-1": 434, "symmetry": "A2 (∥ c)", "relative_intensity": 41, "raman_active": false, "kinetic_energy": "O 82%"}, {"frequency_cm-1": 450, "symmetry": "B1", "relative_intensity": null, "raman_active": true, "kinetic_energy": "O 85%"}, {"frequency_cm-1": 456, "symmetry": "A1", "relative_intensity": null, "raman_active": true, "kinetic_energy": "O 84%"}, {"frequency_cm-1": 457, "symmetry": "A2 (∥ c)", "relative_intensity": 1, "raman_active": false, "kinetic_energy": "O 73%, Mn 18%"}, {"frequency_cm-1": 458, "symmetry": "E (⊥ c)", "relative_intensity": 55, "raman_active": true, "kinetic_energy": "O 78%, Mn 16%"}, {"frequency_cm-1": 462, "symmetry": "E (⊥ c)", "relative_intensity": 56, "raman_active": true, "kinetic_energy": "O 87%"}, {"frequency_cm-1": 476, "symmetry": "A2 (∥ c)", "relative_intensity": 58, "raman_active": false, "kinetic_energy": "O 77%, Mn 22%", "motion": "stretches Mn–O"}, {"frequency_cm-1": 478, "symmetry": "E (⊥ c)", "relative_intensity": 0, "raman_active": true, "kinetic_energy": "O 94%", "motion": "stretches Mn–O"}, {"frequency_cm-1": 497, "symmetry": "B1", "relative_intensity": null, "raman_active": true, "kinetic_energy": "O 97%"}, {"frequency_cm-1": 498, "symmetry": "B2", "relative_intensity": null, "raman_active": true, "kinetic_energy": "O 96%", "motion": "stretches Mn–O"}, {"frequency_cm-1": 503, "symmetry": "A1", "relative_intensity": null, "raman_active": true, "kinetic_energy": "O 100%", "motion": "stretches Mn–O"}, {"frequency_cm-1": 515, "symmetry": "E (⊥ c)", "relative_intensity": 6, "raman_active": true, "kinetic_energy": "O 95%", "motion": "stretches Mn–O"}, {"frequency_cm-1": 515, "symmetry": "B2", "relative_intensity": null, "raman_active": true, "kinetic_energy": "O 56%, Mn 44%"}, {"frequency_cm-1": 538, "symmetry": "B1", "relative_intensity": null, "raman_active": true, "kinetic_energy": "O 92%"}, {"frequency_cm-1": 543, "symmetry": "E (⊥ c)", "relative_intensity": 100, "raman_active": true, "kinetic_energy": "O 77%, Mn 20%", "motion": "stretches Mn–O"}, {"frequency_cm-1": 545, "symmetry": "A1", "relative_intensity": null, "raman_active": true, "kinetic_energy": "O 96%"}, {"frequency_cm-1": 564, "symmetry": "A2 (∥ c)", "relative_intensity": 19, "raman_active": false, "kinetic_energy": "O 90%", "motion": "stretches Zn–O and Mn–O"}, {"frequency_cm-1": 568, "symmetry": "B1", "relative_intensity": null, "raman_active": true, "kinetic_energy": "O 86%", "motion": "stretches Mn–O and Zn–O"}, {"frequency_cm-1": 575, "symmetry": "B2", "relative_intensity": null, "raman_active": true, "kinetic_energy": "O 95%", "motion": "stretches Zn–O and Mn–O"}, {"frequency_cm-1": 586, "symmetry": "E (⊥ c)", "relative_intensity": 36, "raman_active": true, "kinetic_energy": "O 96%", "motion": "stretches Zn–O and Mn–O"}, {"frequency_cm-1": 605, "symmetry": "A1", "relative_intensity": null, "raman_active": true, "kinetic_energy": "O 88%", "motion": "stretches Mn–O"}, {"frequency_cm-1": 607, "symmetry": "A2 (∥ c)", "relative_intensity": 25, "raman_active": false, "kinetic_energy": "O 76%, Mn 21%", "motion": "stretches Mn–O and Zn–O"}, {"frequency_cm-1": 619, "symmetry": "E (⊥ c)", "relative_intensity": 8, "raman_active": true, "kinetic_energy": "O 84%", "motion": "stretches Mn–O and Zn–O"}, {"frequency_cm-1": 624, "symmetry": "B1", "relative_intensity": null, "raman_active": true, "kinetic_energy": "O 98%", "motion": "stretches Mn–O and Zn–O"}, {"frequency_cm-1": 645, "symmetry": "E (⊥ c)", "relative_intensity": 12, "raman_active": true, "kinetic_energy": "O 88%", "motion": "stretches Zn–O and Mn–O"}, {"frequency_cm-1": 663, "symmetry": "E (⊥ c)", "relative_intensity": 2, "raman_active": true, "kinetic_energy": "O 93%", "motion": "stretches Mn–O and Zn–O"}, {"frequency_cm-1": 674, "symmetry": "B2", "relative_intensity": null, "raman_active": true, "kinetic_energy": "O 93%", "motion": "stretches Mn–O and Zn–O"}, {"frequency_cm-1": 692, "symmetry": "A1", "relative_intensity": null, "raman_active": true, "kinetic_energy": "O 99%", "motion": "stretches Zn–O and Mn–O"}]}, "structure": {"cell": {"a": 5.874, "c": 8.223}, "sites": [["Zn", "4c", 0.2476, 0.2476, 0.375], ["Ni", "4a", 0, 0.252, 0], ["Mn", "4b", 0.5, 0.25, 0], ["O", "8d", 0.0319, 0.2674, 0.7514], ["O", "8d", 0.2658, 0.4833, 0.9819]], "relaxed_in": "r²SCAN+U (U = 2.4 eV on Ni and 1.7 eV on Mn)", "starting_structure": "a guess, made by putting other elements into another crystal's structure, and relaxing or resizing it with learned potentials"}, "ground_state": {"method": "r²SCAN+U", "program": "dft", "energy_above_hull_meV_per_atom": 0, "magnetic_order": "ferrimagnetic"}, "notes_on_the_results": {"notes": ["The Born charges, as means over directions and each element's atoms, are 2.44 for Zn, 1.95 for Ni, 3.87 for Mn and −2.06 for O. A line's dipole needn't follow from the mean Born charges, since their principal values run from 1.29 to 2.89 for Ni, from 2.75 to 5.18 for Mn and from −2.90 to −1.39 for O."]}, "run_times": {"this_property": ["r²SCAN+U finite-difference Γ-point phonons with their ground state (28 atoms, 64 k-points, spin-polarised): 15 min on 16 vCPUs (Intel Xeon).", "r²SCAN+U single point with Berry-phase polarisation, 22 runs (28 atoms, 100 k-points, spin-polarised): 17 s to 2.5 min each on 16 vCPUs (Intel Xeon), summing to 27 min.", "HSE06 single point (28 atoms, 3×3×3 k-mesh, spin-polarised): 86 s on 16 vCPUs (Intel Xeon).", "HSE06 DFPT permittivity and Born charges with their ground state (28 atoms, 3×3×3 k-mesh, further k-points of its own for the field's response, spin-polarised): 4.0 min on 32 vCPUs (AMD EPYC).", "Together these used 14 vCPU-hours."]}}